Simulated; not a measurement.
{"formula": "Fe4N", "space_group": "Pm-3m", "property": "relaxed structure and ground state", "method": {"name": "rev-vdW-DF2", "program": "VASP 6.6.1", "in_general": "The crystal is relaxed with density functional theory in VASP, a plane-wave PAW code, using rev-vdW-DF2, a nonlocal van der Waals functional, with spin. DFT starts from a learned potential's guess (PET-MAD or PET-OMat) where that lies near the starting structure, and from the starting structure too where the guess goes far. A few collinear magnetic orders are tried wherever a moment survives, and the relaxation keeps the starting symmetry unless such an order lowers it. All this is at 0 K, for perfectly ordered crystals, without zero-point energy, spin–orbit coupling or a Hubbard U. VASP gives the energies, forces and stresses, and our own optimiser moves the atoms and the cell, with the stress corrected for the finite cutoff.", "caveats": ["This functional's exchange is a GGA's, which makes a magnetic insulator's gap far too narrow, or closes it. In our test rev-vdW-DF2 gave NiCl₂ 1.0 eV, where HSE06 gave 4.2.", "This is the accepted structure, with N in an octahedron of Fe. It has also been described in P-43m."]}, "notes": ["This functional's exchange is a GGA's, which makes a magnetic insulator's gap far too narrow, or closes it. In our test rev-vdW-DF2 gave NiCl₂ 1.0 eV, where HSE06 gave 4.2."], "values": {"volume_Å3_per_atom": 10.65, "density_g_per_cm3": 7.41, "formation_energy_eV_per_atom": -0.084, "band_gap_eV": 0.0, "magnetic_order": "ferromagnetic", "net_spin_moment_μB_per_formula_unit": 9.64, "largest_atomic_spin_moment_μB": 2.96}, "structure": {"cell": {"a": 3.762}, "sites": [["Fe", "1a", 0, 0, 0], ["Fe", "3c", 0, 0.5, 0.5], ["N", "1b", 0.5, 0.5, 0.5]], "relaxed_in": "rev-vdW-DF2", "starting_structure": "a calculated one from the Alexandria database", "before_relaxation": {"space_group": "Pm-3m", "cell": {"a": 3.793}, "sites": [["Fe", "1a", 0, 0, 0], ["Fe", "3c", 0, 0.5, 0.5], ["N", "1b", 0.5, 0.5, 0.5]]}}, "notes_on_the_results": {"notes": ["Relaxed Fe₄N: space group Pm-3m, 5 atoms in the primitive cell, 10.65 Å³ per atom, 7.41 g/cm³", "Neighbours: Fe1 has 12 Fe at 2.66 Å [cuboctahedron]. Fe2 has 2 N at 1.88 Å (180° apart) and 12 Fe at 2.66 Å. N has 6 Fe at 1.88 Å [NFe₆ octahedron].", "Formation energy: −0.084 eV per atom, from ferromagnetic bcc Fe (space group Im-3m) and N₂ molecules.", "Magnetism: ferromagnetic, with a net moment of 9.64 μB per formula unit (μ₀M = 2.110 T). The pairs that N bridges at over 140° are Fe–N–Fe at 3.76 Å (180°). The moments within atomic spheres, whose radii are about 0.4 of each atom's shortest bond and so grow with it, are Fe1 2.96, Fe2 2.07, N 0.03 μB.", "This is the lowest state found from 15 collinear starts (one more did not converge). On the structure relaxed from parallel spins, rougher runs with fewer k-points give the states these energies in meV per Fe, by the share of pairs that are opposed: parallel, 0; 1/3 of Fe1–Fe2 at 2.66 Å, 2/3 of Fe2–Fe2 at 2.66 Å and 1/3 of bridged Fe2–Fe2 at 3.76 Å, +34; 1/3 of Fe1–Fe2 at 2.66 Å, 1/3 of Fe2–Fe2 at 2.66 Å and 1/3 of bridged Fe2–Fe2 at 3.76 Å, +51; half of Fe1–Fe2 at 2.66 Å, half of Fe2–Fe2 at 2.66 Å and all of bridged Fe2–Fe2 at 3.76 Å, +142. With each relaxed and with the full k-points, the best other state lies 7.3 meV per Fe higher. The best other state turns over less often than the simplest orders do, as with two layers up and two down, or unevenly, as with one spin in four. The lowest of those simplest orders lies at +157 meV per Fe in the rougher runs. The list leaves out further states, from +51 up.", "Band gap (rev-vdW-DF2): none, so it is a metal. The density of states at the Fermi level, averaged over about 0.1 eV, is 1.07 per eV per atom. Its spin polarisation is 44%, in favour of the minority spin."]}, "run_times": {"this_calculation": ["The learned potential PET-OMat, first guess at the structure, which DFT may not use (5 atoms): 9 s on 4 vCPUs (AMD EPYC).", "VASP, rev-vdW-DF2 single point, 20 runs: from 30 s (5 atoms, 5×5×5 k-mesh, spin-polarised, light settings) to 52 min (10 atoms, 216 k-points, spin-polarised, light settings) on 16 vCPUs, summing to 1.9 h.", "VASP, rev-vdW-DF2 single point (20 atoms, 108 k-points, spin-polarised, light settings): 4.0 min on 32 vCPUs (AMD EPYC).", "The learned potential PET-OMat, finite-difference Hessian to precondition DFT's relaxation, 5 runs: from 7 s (10 atoms) to 10 s (5 atoms) on 4 vCPUs (AMD EPYC), summing to 42 s.", "VASP, rev-vdW-DF2 relaxation, 5 runs (spin-polarised): from 2.9 min (5 atoms, 500 k-points, 3 steps) to 21 min (10 atoms, 192 k-points, 6 steps) on 16 vCPUs, summing to 65 min.", "VASP, rev-vdW-DF2 single point, with its SCF unconverged, 2 runs (5 atoms, 500 k-points, spin-polarised, light settings): 21 to 22 min each on 16 vCPUs.", "VASP, check of an input that wasn't run, unfinished: 1 s on 16 vCPUs (AMD EPYC).", "VASP, rev-vdW-DF2 single point with band energies (5 atoms, 864 k-points, bands at 85 k-points, spin-polarised): 74 s on 16 vCPUs (AMD EPYC).", "Together these used 62 vCPU-hours."]}}